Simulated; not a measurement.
{"fragment": "SiH4", "formula": "SiH4", "covered_by": "(Cp)*, 6 in the cell, or 3.6 a nm²", "abbreviations": {"Cp": "cyclopentadienyl, C5H5"}, "face": "tetragonal MoSi₂(112)", "about": "Part of a network of reactions for the thermal atomic layer deposition of MoSi2 on itself. The slab was cut from the crystal at rev-vdW-DF2's lattice (a = 3.215, c = 7.867 Å), and is 8.3 Å thick, with its lowest 57% of atoms held and Si outermost. In rev-vdW-DF2 it had the lowest surface energy of 19 endings of 9 low-index faces that aren't polar, each in its smallest cell, at chemical potentials midway between those of the film's equilibria with its two neighbouring solids. In rev-vdW-DF2's tests of this slab with Cl, CO and an adatom, a finer k-mesh than the energies' moved an energy of adsorption by up to 0.02 eV (1.8%), a wider cell (where the site was the same) by 0.03 eV (2.3%), and more held layers by 0.09 eV (7.4%), where the percentages are of those energies' mean size. Its outer atoms shift off their symmetric places, in patterns that lie within 0.02 eV a cell of one another. The film is taken to be this form of the crystal, though it may grow in another, or be amorphous.", "method": "Plane-wave PAW DFT in our DFT code. rev-vdW-DF2 made the structures and vibrations, from starts that learned potentials proposed, and r²SCAN+rVV10, optB88-vdW and RPBE are single points on those structures. optB88-vdW is close kin to rev-vdW-DF2, so their agreement shows little. RPBE has no dispersion, so it binds large fragments too weakly, to the slab and to each other. A star marks what is adsorbed. Energies are electronic, with no zero-point energy unless they say so. PET-MAD ran with D3 dispersion. The slab is Mo32Si80, with its lowest 64 atoms held, in a cell of 1.65 nm² by 27.5 Å, with a dipole correction. Its k-mesh is 2×2 shifted for structures and 2×2 shifted for energies, which are extrapolated from a Gaussian smearing of 0.2 eV. Each energy had a search for lower electronic states. rev-vdW-DF2's also tested for a magnet, and the other methods have spin only where it found one. In a bond or a structure the slab's atoms are marked (s) and the layer's (l), and z is from the slab's highest atom under the layer alone. Atoms count as bonded within 1.22 times the sum of their covalent radii plus 0.1 Å, and hollows of different stacking aren't told apart. Wavenumbers are with the slab held still, so by the reduced mass the stretch of a bond to one of its atoms is too low, by up to about half where that atom is much the lighter. The layer is held still too, so the stretch of a heavy atom's bond to one of its light atoms can be several times too low. The layer's copies are spectators, and whatever the equation names is added to them. Every structure has that same count, which stay whole on the slab but are arranged anew, and its energy is taken against the layer alone, as its own search arranged it, which needn't be the lowest way. What is added can squeeze the spectators into the rest of a small cell, which can cost more than on a wide face at this coverage. Only a metal atom that is added, bare or in a complex, may bond to spectators, and not if one of its ligands is their like. Any other bond to one counts as another species, and so as another step. Whether such a layer would form, or last at a process's temperature, isn't tested here.", "the_layer_alone_in_rev-vdW-DF2": {"copies_by_their_bonds": {"C to 1 Si": 6}}, "known_errors": ["Against 9 binding energies of H, O and small molecules on Ru, Rh and Ir, derived from measurements, the mean absolute error was 0.33 eV (29% of the mean size) in rev-vdW-DF2, 0.49 (43%) in r²SCAN+rVV10, 0.33 (29%) in optB88-vdW and 0.29 (25%) in RPBE. In rev-vdW-DF2, all of them were too strong. RPBE's error is mostly that of NH₃ and two alkanes, which it binds too weakly or not at all. In rev-vdW-DF2, 7 differences between them of over 0.2 eV (0.61 on average) were 25% off, and 100% had the right sign. So rev-vdW-DF2 missed our pass mark (0.2 eV and 25%, with differences under 50% off and 85% right in sign). Trends between faces are barely tested. No measured case had a halogen, a precursor or a large ligand, or was on Mo or a compound.", "That check is of clean faces. Among spectators only two values were checked, water's binding among O on Ru and CO's barrier to burning among O on Rh (with 0.44 of a layer, against the measured 0.5), and the mean absolute error was 0.18 eV (20% of the mean size) in rev-vdW-DF2, 0.33 (37%) in r²SCAN+rVV10, 0.18 (21%) in optB88-vdW and 0.27 (30%) in RPBE. These are too few for a pass.", "A lower arrangement may exist. A fragment that is no step's reactant has seldom had such a start.", "Of 161 random states and tops on covered faces, a search twice as long from another seed found one lower by over 0.1 eV for 29 (18%), by 1.12 eV at most, and only a higher one for 25. It found one for 1 of the 2 that had none.", "In 14 random cases with no spin in the narrower cells, VASP's r²SCAN+rVV10 gave the saddles' heights over their two ends within 0.008 eV of this program's on average (1.0% of their mean size), and 0.04 eV at worst."], "search": "The learned potential PET-MAD relaxed 56 starts, and then 48 changes to the lowest. The starts brought the free molecule down onto the layer or into a hole in it, or took its poses from the clean face, so a lower form may lie behind a barrier. Another learned potential relaxed the lowest again. DFT relaxed 5 of the proposed structures.", "reaction": "SiH4(g) → SiH4*", "its_energy_eV": {"covered": {"rev-vdW-DF2": -0.21, "r²SCAN+rVV10": -0.22, "optB88-vdW": -0.3, "RPBE": 0.18, "range": "0.48 eV, 211% of their mean size (0.09 eV without RPBE)", "signs": "differ, but only by RPBE's"}, "clean": {"rev-vdW-DF2": -0.23, "r²SCAN+rVV10": -0.22, "optB88-vdW": -0.28, "RPBE": 0.1}}, "rise_from_the_clean_face_eV": {"rev-vdW-DF2": 0.01, "r²SCAN+rVV10": 0.0, "optB88-vdW": -0.02, "RPBE": 0.08, "range": "0.10 eV, of values near zero (0.03 eV without RPBE)", "signs": "too near zero to tell"}, "in_rev-vdW-DF2": {"bonded": "it lies clear of the slab", "bonded_on_the_clean_face": "no bond to the slab", "bonds_to_the_slab_Å": "none, and the nearest contact is 4.07 Å", "own_bonds_Å": {"Si1–H2": 1.49, "Si1–H3": 1.49, "Si1–H4": 1.49, "Si1–H5": 1.49}, "bader_charge_e": 0.0, "bader_charges_e": {"Si1": 2.62, "H2": -0.65, "H3": -0.66, "H4": -0.66, "H5": -0.65}, "work_function_eV": {"the_layer_alone": 4.54, "with_it": 4.54}, "wavenumbers_cm-1": "30 53 57 147 164 206 880 884 887 941 949 2163 2171 2177 2188", "to_the_nearest_spectators_Å": ["Si1–H(l) 3.20", "Si1–H(l) 3.42", "Si1–C(l) 3.77"], "structure_Å": "Si1 0.00 0.00 5.11; H2 1.47 -0.03 5.33; H3 -0.63 -1.17 5.78; H4 -0.28 -0.07 3.65; H5 -0.57 1.26 5.66; H(l) -1.68 -1.89 3.15; H(l) -1.61 1.97 2.82; C(l) 1.99 -2.18 2.76"}, "notes": ["Some of the clean face's values are from a cell of another width."], "run_times": ["a search for a fragment's layers with the learned potential PET-MAD (212 atoms): 7,600 s on 16 vCPUs (AMD EPYC).", "anneals by molecular dynamics, and relaxations with a learned potential, and not DFT (172 atoms): 122 s on one shared H100.", "relaxations with a learned potential, and not DFT, 2 runs (172 to 177 atoms): 3 to 4 s each on one shared H100.", "rev-vdW-DF2 relaxation of a slab in our DFT code, 10 runs (172 to 177 atoms): 250 to 617 s each on 16 vCPUs (AMD EPYC, Intel Xeon).", "rev-vdW-DF2 single point on a slab in our DFT code, with a search for lower electronic states, 3 runs (172 to 177 atoms): 104 to 389 s each on 16 vCPUs (AMD EPYC, Intel Xeon).", "a search for a fragment's poses with the learned potential PET-MAD (117 atoms): 406 s on 16 vCPUs (Intel Xeon).", "a search for a fragment's poses among spectators with the learned potential PET-MAD (177 atoms): 975 s on 16 vCPUs (AMD EPYC).", "r²SCAN+rVV10 single point on a slab in our DFT code, with a search for lower electronic states, 2 runs (172 to 177 atoms): 201 to 227 s each on 16 vCPUs (AMD EPYC, Intel Xeon).", "optB88-vdW single point on a slab in our DFT code, with a search for lower electronic states, 2 runs (172 to 177 atoms): 65 to 148 s each on 16 vCPUs (AMD EPYC, Intel Xeon).", "RPBE single point on a slab in our DFT code, with a search for lower electronic states, 2 runs (172 to 177 atoms): 59 to 76 s each on 16 vCPUs (AMD EPYC, Intel Xeon).", "rev-vdW-DF2 force constants of an adsorbate by finite differences in our DFT code (177 atoms): 1,177 s on 16 vCPUs (Intel Xeon)."]}